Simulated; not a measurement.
{"formula": "Zr2MnIr", "space_group": "P4/mmm", "property": "optical response and colour of a metal", "method": {"name": "r²SCAN", "program": "dft", "known_error": "In our tests on 21 metals, its reflectance near 633 nm missed the measured one by 4 percentage points in the median, but by 19 to 28 in copper, TiN and AuAl₂, and in an earlier test by 38 in VN."}, "notes": ["The spectrum is that of independent particles, without local fields or spin–orbit coupling. The free electrons' damping isn't calculated, but taken as 0.1 eV. The transitions between bands are smeared by 0.1 eV, and their lifetimes, which would smooth peaks and dips, are left out.", "A reflectance is a flat surface's at normal incidence, and the colour is that of its mirror reflection in daylight. They and ε are means over polarisations. The film is free-standing and has that mean ε, and the sunlight is AM1.5G. The sphere is far smaller than the wavelength, and a value for a range is a mean over photon energy. The dip is the lowest clear local minimum from 390 to 750 nm, and its place is only rough.", "These are the figures of the magnetic order that is given, and can change much with that order. The plasma energy and colour can be far off if the moments are false.", "The lowest plasmon is taken as the first energy at which ε₁ rises through zero with an ε₂ under 2, or under 5 if that zero is sharp. The strongest peak of energy loss can lie far higher. Over 8 eV ε₁ often grazes zero, so the plasmon can be many eV wide, and another zero could have counted. Its energy hasn't been tested against measurement.", "The remaining notes are on the crystal's structure and ground state.", "r²SCAN can give a metal moments that are too large, or that the real one lacks, and can choose the wrong order."], "caution": "The crystal's structure or ground state is in some doubt; see the notes after the results.", "structure": {"cell": {"a": 3.197, "c": 7.104}, "sites": [["Zr", "2g", 0, 0, 0.2566], ["Mn", "1c", 0.5, 0.5, 0], ["Ir", "1d", 0.5, 0.5, 0.5]], "relaxed_in": "r²SCAN", "starting_structure": "a guess, made by putting other elements into a known structure and scaling its cell"}, "values": {"unscreened_plasma_energy_of_free_electrons_eV": 3.37, "least_unscreened_plasma_energy_over_polarisations_eV": 1.21, "polarisation_of_plasmon_and_onset": "across c", "lowest_plasmon_eV": 14.52, "interband_onset_eV": null, "reflectance_percent": {"450 nm": 45, "550 nm": 54, "633 nm": 59, "650 nm": 61}, "permittivity_at_633_nm": {"ε1": -4.9, "ε2": 20}, "dip_in_reflectance": {"wavelength_nm": 400, "reflectance_percent": 43}, "interband_ε2": {"0.5 eV": 63, "0.75 eV": 49, "1 eV": 33, "1.25 eV": 32, "1.5 eV": 35, "2 eV": 19, "3 eV": 14, "5 eV": 13}, "plasmonic_quality_−ε1/ε2_at_633_nm": 0.24, "colour_CIELAB": {"L*": 78, "a*": 1, "b*": 8, "C*": 8}, "sunlight_absorbed_by_an_opaque_piece_percent": 42, "daylight_through_a_10_nm_film_percent": 25, "width_of_hyperbolic_range_eV": 0.0, "absorption_of_a_small_sphere_in_water_um2_per_um3": {"400 to 700 nm": 15, "700 to 1350 nm": 4.1}, "mean_interband_ε2_from_800_to_2500_nm": 40}, "ground_state": {"method": "r²SCAN", "program": "dft", "energy_above_hull_meV_per_atom": 131, "magnetic_order": "antiferromagnetic"}, "notes_on_the_results": {"notes": ["The free electrons' plasma energy is 3.37 eV (4.0 across c and 1.2 along c). The plasmon is given for light polarised across c, where the crystal conducts best. That polarisation's ε₁ first rises through zero at 1.24 eV, but with an ε₂ of 26 that is too damped to count as a plasmon. The lowest zero that is sharp, or has little loss, is the plasmon at 14.52 eV.", "For light polarised across c, the ε₂ of the transitions between bands is already over 1 at 0.3 eV, the lowest energy that is looked at, so no onset is given. A clear window, in which it stays under 1 just above the plasmon, is looked for only where the plasmon lies under 5 eV.", "The absorption of a small sphere of it in water has no strong, clear peak between 0.5 and 5 eV, but rises to 42 μm² per μm³ by 5 eV. The sphere's plasmon needs ε₁ near −3.5 and a small ε₂.", "From 0.3 eV, the lowest energy that is looked at, to 1.23 eV, ε₁ is negative for one polarisation and positive for another, and that is the widest of several such stretches. But to count as hyperbolic it has to be larger in size than ε₂ in both, and no such range is 0.05 eV wide. Within that stretch it comes nearest at 0.34 eV, where ε is −112 + 143i across c and 40 + 51i along c.", "The remaining notes are on the crystal's structure and ground state.", "Against the structure on which the magnetic orders were first compared, the lowest one's relaxation strains the crystal by up to 5.1%."]}, "run_times": {"this_property": ["r²SCAN single point with independent-particle optics (8 atoms, 676 k-points, 338-point k-mesh for the optics, 141 bands, k·p interpolation between the k-points, spin-polarised): 2.6 min on 4 vCPUs (AMD EPYC)."]}}